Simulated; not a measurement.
{"formula": "Hf3O3N2", "space_group": "Cm", "property": "quasiparticle band gap", "method": {"name": "G₀W₀ from r²SCAN, without phonons or spin–orbit coupling, but for the values that name the coupling", "program": "dft", "known_error": "In our tests on 47 oxides of early transition metals, G₀W₀ from r²SCAN was nearly always too wide: by 0.3 eV on average against ten band gaps, and by 1.2 against 37 edges of absorption. With Ti, V or Cr that is probably partly because our basis is incomplete."}, "notes": ["For the gap with spin–orbit coupling, each band edge is moved as the coupling moves it in r²SCAN.", "Excitons absorb light below this gap: by some tens of meV in a covalent semiconductor, by up to several tenths of an eV in an oxide, and by 1 to 4 eV where molecular ions or separate groups, such as NO₂⁻ or VO₄³⁻, hold them.", "The DFT code gives the quasiparticle levels, and our own scripts extrapolate them in plane waves and k-points and interpolate them onto a denser mesh of k-points.", "Coordinates of k are in the reciprocal axes of the conventional cell."], "caution": "The crystal's structure or ground state is in some doubt; see the notes after the results.", "structure": {"cell": {"a": 10.465, "b": 4.037, "c": 10.541, "beta": 90.37}, "sites": [["Hf", "2a", 0, 0, 0], ["Hf", "2a", 0.0023, 0, 0.378], ["Hf", "2a", 0.0527, 0, 0.6809], ["Hf", "2a", 0.6686, 0, 0.1891], ["Hf", "2a", 0.7135, 0, 0.5004], ["Hf", "2a", 0.7164, 0, 0.8716], ["O", "2a", 0.1076, 0, 0.1846], ["O", "2a", 0.1689, 0, 0.866], ["O", "2a", 0.8147, 0, 0.3211], ["O", "2a", 0.8191, 0, 0.0563], ["O", "2a", 0.9043, 0, 0.5531], ["O", "2a", 0.9083, 0, 0.8248], ["N", "2a", 0.1591, 0, 0.5114], ["N", "2a", 0.5565, 0, 0.3553], ["N", "2a", 0.5621, 0, 0.0102], ["N", "2a", 0.6225, 0, 0.6931]], "relaxed_in": "r²SCAN", "starting_structure": "a calculated one from the Alexandria database"}, "values": {"band_gap_eV": 4.81, "gap_type": "indirect", "valence_top_at": "near k = (0.02, 0.19, −0.47)", "conduction_bottom_at": "zone-boundary point k = (1, 0, 0)", "least_direct_gap_eV": 5.02, "least_direct_gap_at": "near k = (0.58, 0, 0.06)", "numerical_error_eV": 0.07, "quasiparticle_weight_at_valence_top": 0.78, "quasiparticle_weight_at_conduction_bottom": 0.82, "gap_between_the_same_states_in_r²SCAN_eV": 3.59, "gap_between_the_same_states_with_bare_exchange_eV": 12.1, "band_gap_with_spin_orbit_eV": 4.77, "valence_top_with_spin_orbit_at": "near k = (0, 0.18, 0.5)", "least_direct_gap_with_spin_orbit_eV": 4.98}, "ground_state": {"method": "r²SCAN", "program": "dft", "energy_above_hull_meV_per_atom": 20, "band_gap_eV": 3.59, "band_gap_with_spin_orbit_eV": 3.56, "magnetic_order": "none"}, "notes_on_the_results": {"notes": ["On 24 k-points, with the screening and the empty bands cut off at 100 eV, G₀W₀'s gap is an unconverged 4.51 eV. Extrapolating the mesh, from 12 and 24 points, changes that by −0.01 eV. Extrapolating the basis, by runs with harder PAW files and cutoffs of up to 260 eV on a coarser mesh, and by a remainder that is fitted to higher cutoffs in small cells, changes it by +0.31 eV. An edge lies between the mesh's points, where the correction is interpolated. The numerical error is about ±0.07 eV, mostly from the basis.", "The remaining notes are on the crystal's structure and ground state.", "The crystal lies 20 meV per atom above another structure of this formula, one from our own calculations in space group Cmc2_1."]}, "run_times": {"this_property": ["G₀W₀@r²SCAN quasiparticle energies with their ground state, 4 runs (16 atoms): from 28 s (4 k-points, 612 bands, 100 eV screening cutoff) to 90 s (4 k-points, 1,178 bands, 165 eV screening cutoff) on 4 vCPUs (Intel Xeon), summing to 4.1 min.", "G₀W₀@r²SCAN quasiparticle energies with their ground state, 2 runs (16 atoms): 32 s (24 k-points, 612 bands, 100 eV screening cutoff) and 65 s (4 k-points, 2,226 bands, 260 eV screening cutoff) on 16 vCPUs.", "r²SCAN single point with band energies, 2 runs (16 atoms, 48 k-points): 20 s (bands at 8 k-points) and 22 s (bands at 4 k-points) on 4 vCPUs (Intel Xeon).", "r²SCAN+SOC single point with band energies (16 atoms, 48 k-points, with a search for the band edges over many further k-points): 41 s on 16 vCPUs (Intel Xeon).", "Together these used 56 vCPU-minutes."]}}